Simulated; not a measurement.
{"material": "amorphous Ho₀.₉Ta₀.₁O₁.₆ on 4H-SiC", "family": "amorphous insulators on GaN and silicon carbide", "design": {"channel": "4H-SiC", "host": "Ho", "guest": "Ta", "share": 0.1, "nitrogen": 0}, "what": "one periodic stack of amorphous Ho₀.₉Ta₀.₁O₁.₆ and 4H-SiC(0001), with two interfaces", "formula": "Ho31Ta3C120H24O66Si120", "method": "Quenched from the melt with the learned potential PET-MAD, and partly relaxed in r²SCAN (our DFT code) with the channel's inner planes held. The barriers use this stack's line-up, HSE06 edges for the channel, and dielectric-dependent PBE0 edges for the vibrating glass. The channel is two mirrored halves, whose backs are capped with hydrogen and face each other across a gap.", "check_against_measurements": {"summary": "Barriers for holes were compared with 18 photoemission values from three groups, mostly of simple oxides on GaN. A change of insulator within one group's values was 0.63 eV off, against 1.03 eV for predicting no change, but among the metal oxides alone it was hardly better than predicting no change. Barriers for electrons failed the same check (1.6 eV off, no better than no change), and oxynitrides, the interface's own dipole and the other properties are unchecked.", "properties": {"barrier for holes": {"bar": "missed, with an error in a change of 0.63 eV, where 0.5 was allowed and predicting no change gives 1.03", "least_change_taken_as_resolved": "0.65 eV"}}, "failed": {"barrier for electrons": "an error in a change of 1.63 eV, against a bar of 0.50 and 1.60 for predicting no change"}}, "known_limit": "Against 12 measured cases on GaN and SiC, ten of this method's conduction edges were within about 0.8 eV, as often high as low. MgO's was about 3 eV too low, and that of an oxide of Al and Ti 1.5 eV too high. So a change in the barrier for electrons between insulators was no better than predicting none. Where our DFT code holds a lanthanide's 4f shell in the core, it uses pslibrary's PAW files with an added f projector. That projector was set by agreement with VASP, so a repeat in VASP isn't wholly independent.", "caveats": ["The learned potential treated Ho as Y. DFT has Ho with its 4f shell in the core, so the edges leave out any 4f levels.", "By our own rule, a cell is partly crystallised if its cations' strongest Bragg peak is over half a perfect crystal's. Glassy ones have 0.15 to 0.4 of it, and some lie between.", "The hybrid's gaps of these glasses can miss those of real films by about 2 eV either way. Silica's is 9.9 eV against a measured 8.9 (Afanas'ev and Stesmans, 2000), and MgO's barriers on GaN are 2.3 eV for holes and 0.1 for electrons, against a measured 1.2 and 2.8 (Supardan and colleagues, 2019)."], "caution": "Some of these results are doubtful; see the notes after them.", "quench_ps": 13.8, "partly_crystallised": false, "strongest_bragg_peak_of_the_cations": 0.484, "barriers_ev": {"electrons": -0.207, "holes": 2.848}, "r2scan_gap_at_one_k_point_ev": 1.675, "largest_force_left_ev_angstrom": 0.347, "structure_from_learned_potential": {"lattice_angstrom": [[9.228, 5.328, 0.0], [-9.228, 5.328, 0.0], [0.0, 0.0, 45.205]], "sites_fractional": [["Si", 0.0026, 0.5003, 0.6061], ["Si", 0.1666, 0.8324, 0.6065], ["Si", 0.0002, 0.9996, 0.6084], ["Si", 0.169, 0.3357, 0.6059], ["Si", 0.3356, 0.6668, 0.6059], ["Si", 0.3348, 0.1675, 0.6088], ["Si", 0.5042, 0.5008, 0.6059], ["Si", 0.6668, 0.8356, 0.6054], ["Si", 0.5002, 0.9983, 0.606], ["Si", 0.67, 0.3331, 0.6078], ["Si", 0.8345, 0.667, 0.6054], ["Si", 0.8377, 0.1697, 0.6055], ["C", 0.1684, 0.6672, 0.5923], ["C", 0.3334, 0.0014, 0.5934], ["C", 0.1682, 0.1665, 0.5939], ["C", 0.3368, 0.5006, 0.5922], ["C", 0.5001, 0.8331, 0.5915], ["C", 0.5015, 0.3318, 0.5935], ["C", 0.6684, 0.6682, 0.5921], ["C", 0.8361, 0.0014, 0.5925], ["C", 0.6682, 0.1668, 0.5928], ["C", 0.8346, 0.4995, 0.5926], ["C", 0.0011, 0.8345, 0.5927], ["C", 0.0029, 0.3352, 0.5917], ["Si", 0.1669, 0.6668, 0.5506], ["Si", 0.3331, 0.0006, 0.5511], ["Si", 0.167, 0.1663, 0.5513], ["Si", 0.3339, 0.5001, 0.5505], ["Si", 0.4998, 0.8332, 0.5503], ["Si", 0.4998, 0.3325, 0.5512], ["Si", 0.6668, 0.6669, 0.5504], ["Si", 0.8342, 0.0003, 0.5507], ["Si", 0.6668, 0.1668, 0.5508], ["Si", 0.8333, 0.4996, 0.5508], ["Si", 0.0002, 0.8339, 0.5508], ["Si", 0.0005, 0.3337, 0.5503], ["C", 0.1667, 0.5, 0.5367], ["C", 0.3333, 0.8333, 0.5367], ["C", 0.1667, 1.0, 0.5367], ["C", 0.3333, 0.3333, 0.5367], ["C", 0.5, 0.6667, 0.5367], ["C", 0.5, 0.1667, 0.5367], ["C", 0.6667, 0.5, 0.5367], ["C", 0.8333, 0.8333, 0.5367], ["C", 0.6667, 1.0, 0.5367], ["C", 0.8333, 0.3333, 0.5367], ["C", 0.0, 0.6667, 0.5367], ["C", 0.0, 0.1667, 0.5367], ["Si", 0.1667, 0.5, 0.4948], ["Si", 0.3333, 0.8333, 0.4948], ["Si", 0.1667, 1.0, 0.4948], ["Si", 0.3333, 0.3333, 0.4948], ["Si", 0.5, 0.6667, 0.4948], ["Si", 0.5, 0.1667, 0.4948], ["Si", 0.6667, 0.5, 0.4948], ["Si", 0.8333, 0.8333, 0.4948], ["Si", 0.6667, 1.0, 0.4948], ["Si", 0.8333, 0.3333, 0.4948], ["Si", 0.0, 0.6667, 0.4948], ["Si", 0.0, 0.1667, 0.4948], ["C", 0.1667, 0.6667, 0.4809], ["C", 0.3333, 0.0, 0.4809], ["C", 0.1667, 0.1667, 0.4809], ["C", 0.3333, 0.5, 0.4809], ["C", 0.5, 0.8333, 0.4809], ["C", 0.5, 0.3333, 0.4809], ["C", 0.6667, 0.6667, 0.4809], ["C", 0.8333, 0.0, 0.4809], ["C", 0.6667, 0.1667, 0.4809], ["C", 0.8333, 0.5, 0.4809], ["C", 0.0, 0.8333, 0.4809], ["C", 0.0, 0.3333, 0.4809], ["Si", 0.1667, 0.6667, 0.4391], ["Si", 0.3333, 0.0, 0.4391], ["Si", 0.1667, 0.1667, 0.4391], ["Si", 0.3333, 0.5, 0.4391], ["Si", 0.5, 0.8333, 0.4391], ["Si", 0.5, 0.3333, 0.4391], ["Si", 0.6667, 0.6667, 0.4391], ["Si", 0.8333, 0.0, 0.4391], ["Si", 0.6667, 0.1667, 0.4391], ["Si", 0.8333, 0.5, 0.4391], ["Si", 0.0, 0.8333, 0.4391], ["Si", 0.0, 0.3333, 0.4391], ["C", 1.0, 0.5, 0.4253], ["C", 0.1667, 0.8333, 0.4253], ["C", 0.0, 0.0, 0.4253], ["C", 0.1667, 0.3333, 0.4253], ["C", 0.3333, 0.6667, 0.4253], ["C", 0.3333, 0.1667, 0.4253], ["C", 0.5, 0.5, 0.4253], ["C", 0.6667, 0.8333, 0.4253], ["C", 0.5, 1.0, 0.4253], ["C", 0.6667, 0.3333, 0.4253], ["C", 0.8333, 0.6667, 0.4253], ["C", 0.8333, 0.1667, 0.4253], ["Si", 1.0, 0.5, 0.3834], ["Si", 0.1667, 0.8333, 0.3834], ["Si", 0.0, 0.0, 0.3834], ["Si", 0.1667, 0.3333, 0.3834], ["Si", 0.3333, 0.6667, 0.3834], ["Si", 0.3333, 0.1667, 0.3834], ["Si", 0.5, 0.5, 0.3834], ["Si", 0.6667, 0.8333, 0.3834], ["Si", 0.5, 1.0, 0.3834], ["Si", 0.6667, 0.3333, 0.3834], ["Si", 0.8333, 0.6667, 0.3834], ["Si", 0.8333, 0.1667, 0.3834], ["C", 0.1667, 0.6667, 0.3695], ["C", 0.3333, 0.0, 0.3695], ["C", 0.1667, 0.1667, 0.3695], ["C", 0.3333, 0.5, 0.3695], ["C", 0.5, 0.8333, 0.3695], ["C", 0.5, 0.3333, 0.3695], ["C", 0.6667, 0.6667, 0.3695], ["C", 0.8333, 0.0, 0.3695], ["C", 0.6667, 0.1667, 0.3695], ["C", 0.8333, 0.5, 0.3695], ["C", 0.0, 0.8333, 0.3695], ["C", 0.0, 0.3333, 0.3695], ["H", 0.1667, 0.6667, 0.3458], ["H", 0.3333, 0.0, 0.3458], ["H", 0.1667, 0.1667, 0.3458], ["H", 0.3333, 0.5, 0.3458], ["H", 0.5, 0.8333, 0.3458], ["H", 0.5, 0.3333, 0.3458], ["H", 0.6667, 0.6667, 0.3458], ["H", 0.8333, 0.0, 0.3458], ["H", 0.6667, 0.1667, 0.3458], ["H", 0.8333, 0.5, 0.3458], ["H", 0.0, 0.8333, 0.3458], ["H", 0.0, 0.3333, 0.3458], ["Si", 0.9986, 0.5019, 0.9983], ["Si", 0.1641, 0.8334, 0.0006], ["Si", 0.9998, 0.007, 0.9999], ["Si", 0.1737, 0.3373, 0.9993], ["Si", 0.3324, 0.6695, 0.9982], ["Si", 0.3267, 0.1627, 0.0006], ["Si", 0.5012, 0.5108, 0.0005], ["Si", 0.6694, 0.8458, 0.0008], ["Si", 0.4948, 0.0009, 0.9999], ["Si", 0.6597, 0.3364, 0.9989], ["Si", 0.8332, 0.6748, 0.9982], ["Si", 0.8402, 0.1741, 0.001], ["C", 0.1646, 0.6666, 0.0132], ["C", 0.331, 0.9994, 0.0147], ["C", 0.1657, 0.1699, 0.0146], ["C", 0.334, 0.5055, 0.0139], ["C", 0.498, 0.8362, 0.0137], ["C", 0.4957, 0.337, 0.0134], ["C", 0.6692, 0.6754, 0.0135], ["C", 0.8351, 0.007, 0.015], ["C", 0.6663, 0.1701, 0.0124], ["C", 0.8312, 0.5037, 0.0119], ["C", 0.9988, 0.8371, 0.0135], ["C", 0.0054, 0.34, 0.0135], ["Si", 0.1662, 0.6661, 0.0552], ["Si", 0.3329, 0.9996, 0.056], ["Si", 0.1664, 0.1673, 0.0558], ["Si", 0.3332, 0.5009, 0.0555], ["Si", 0.4992, 0.8335, 0.0555], ["Si", 0.4992, 0.3341, 0.0554], ["Si", 0.6675, 0.6683, 0.0555], ["Si", 0.8338, 0.0012, 0.0561], ["Si", 0.6664, 0.1672, 0.0551], ["Si", 0.8332, 0.5009, 0.0548], ["Si", 0.9995, 0.8337, 0.0554], ["Si", 0.0015, 0.3349, 0.0554], ["C", 0.1667, 0.5, 0.0695], ["C", 0.3333, 0.8333, 0.0695], ["C", 0.1667, 1.0, 0.0695], ["C", 0.3333, 0.3333, 0.0695], ["C", 0.5, 0.6667, 0.0695], ["C", 0.5, 0.1667, 0.0695], ["C", 0.6667, 0.5, 0.0695], ["C", 0.8333, 0.8333, 0.0695], ["C", 0.6667, 1.0, 0.0695], ["C", 0.8333, 0.3333, 0.0695], ["C", 0.0, 0.6667, 0.0695], ["C", 0.0, 0.1667, 0.0695], ["Si", 0.1667, 0.5, 0.1114], ["Si", 0.3333, 0.8333, 0.1114], ["Si", 0.1667, 1.0, 0.1114], ["Si", 0.3333, 0.3333, 0.1114], ["Si", 0.5, 0.6667, 0.1114], ["Si", 0.5, 0.1667, 0.1114], ["Si", 0.6667, 0.5, 0.1114], ["Si", 0.8333, 0.8333, 0.1114], ["Si", 0.6667, 1.0, 0.1114], ["Si", 0.8333, 0.3333, 0.1114], ["Si", 0.0, 0.6667, 0.1114], ["Si", 0.0, 0.1667, 0.1114], ["C", 0.1667, 0.6667, 0.1253], ["C", 0.3333, 0.0, 0.1253], ["C", 0.1667, 0.1667, 0.1253], ["C", 0.3333, 0.5, 0.1253], ["C", 0.5, 0.8333, 0.1253], ["C", 0.5, 0.3333, 0.1253], ["C", 0.6667, 0.6667, 0.1253], ["C", 0.8333, 0.0, 0.1253], ["C", 0.6667, 0.1667, 0.1253], ["C", 0.8333, 0.5, 0.1253], ["C", 0.0, 0.8333, 0.1253], ["C", 0.0, 0.3333, 0.1253], ["Si", 0.1667, 0.6667, 0.1671], ["Si", 0.3333, 0.0, 0.1671], ["Si", 0.1667, 0.1667, 0.1671], ["Si", 0.3333, 0.5, 0.1671], ["Si", 0.5, 0.8333, 0.1671], ["Si", 0.5, 0.3333, 0.1671], ["Si", 0.6667, 0.6667, 0.1671], ["Si", 0.8333, 0.0, 0.1671], ["Si", 0.6667, 0.1667, 0.1671], ["Si", 0.8333, 0.5, 0.1671], ["Si", 0.0, 0.8333, 0.1671], ["Si", 0.0, 0.3333, 0.1671], ["C", 1.0, 0.5, 0.1809], ["C", 0.1667, 0.8333, 0.1809], ["C", 0.0, 0.0, 0.1809], ["C", 0.1667, 0.3333, 0.1809], ["C", 0.3333, 0.6667, 0.1809], ["C", 0.3333, 0.1667, 0.1809], ["C", 0.5, 0.5, 0.1809], ["C", 0.6667, 0.8333, 0.1809], ["C", 0.5, 1.0, 0.1809], ["C", 0.6667, 0.3333, 0.1809], ["C", 0.8333, 0.6667, 0.1809], ["C", 0.8333, 0.1667, 0.1809], ["Si", 1.0, 0.5, 0.2228], ["Si", 0.1667, 0.8333, 0.2228], ["Si", 0.0, 0.0, 0.2228], ["Si", 0.1667, 0.3333, 0.2228], ["Si", 0.3333, 0.6667, 0.2228], ["Si", 0.3333, 0.1667, 0.2228], ["Si", 0.5, 0.5, 0.2228], ["Si", 0.6667, 0.8333, 0.2228], ["Si", 0.5, 1.0, 0.2228], ["Si", 0.6667, 0.3333, 0.2228], ["Si", 0.8333, 0.6667, 0.2228], ["Si", 0.8333, 0.1667, 0.2228], ["C", 0.1667, 0.6667, 0.2367], ["C", 0.3333, 0.0, 0.2367], ["C", 0.1667, 0.1667, 0.2367], ["C", 0.3333, 0.5, 0.2367], ["C", 0.5, 0.8333, 0.2367], ["C", 0.5, 0.3333, 0.2367], ["C", 0.6667, 0.6667, 0.2367], ["C", 0.8333, 0.0, 0.2367], ["C", 0.6667, 0.1667, 0.2367], ["C", 0.8333, 0.5, 0.2367], ["C", 0.0, 0.8333, 0.2367], ["C", 0.0, 0.3333, 0.2367], ["H", 0.1667, 0.6667, 0.2604], ["H", 0.3333, 0.0, 0.2604], ["H", 0.1667, 0.1667, 0.2604], ["H", 0.3333, 0.5, 0.2604], ["H", 0.5, 0.8333, 0.2604], ["H", 0.5, 0.3333, 0.2604], ["H", 0.6667, 0.6667, 0.2604], ["H", 0.8333, 0.0, 0.2604], ["H", 0.6667, 0.1667, 0.2604], ["H", 0.8333, 0.5, 0.2604], ["H", 0.0, 0.8333, 0.2604], ["H", 0.0, 0.3333, 0.2604], ["Ho", 0.277, 0.8561, 0.8049], ["O", 0.1601, 0.8261, 0.9644], ["Ho", 0.6741, 0.061, 0.937], ["O", 0.3146, 0.1456, 0.9653], ["O", 0.0042, 0.4993, 0.6424], ["O", 0.7305, 0.0239, 0.8548], ["Ho", 0.3325, 0.8263, 0.6743], ["O", 0.6903, 0.1147, 0.7575], ["O", 0.1799, 0.2862, 0.6982], ["O", 0.5456, 0.8636, 0.9101], ["O", 0.7961, 0.9577, 0.7947], ["O", 0.8458, 0.6824, 0.7095], ["O", 0.6774, 0.8714, 0.9648], ["O", 0.7829, 0.2962, 0.818], ["O", 0.3846, 0.9682, 0.8479], ["Ho", 0.704, 0.7091, 0.6735], ["O", 0.0315, 0.4351, 0.885], ["O", 0.8722, 0.5328, 0.763], ["O", 0.8445, 0.179, 0.7055], ["O", 0.3367, 0.1696, 0.6465], ["Ho", 0.3556, 0.6246, 0.7471], ["O", 0.505, 0.53, 0.9642], ["O", 0.9897, 0.499, 0.7047], ["O", 0.997, 0.0117, 0.9643], ["O", 0.5394, 0.5112, 0.6976], ["Ho", 0.5667, 0.4732, 0.8669], ["O", 0.2252, 0.2052, 0.7853], ["Ho", 0.4313, 0.3291, 0.9391], ["O", 0.6532, 0.5327, 0.8023], ["O", 0.3412, 0.6554, 0.7019], ["Ho", 0.027, 0.0158, 0.7954], ["O", 0.7537, 0.2674, 0.9124], ["Ta", 0.0636, 0.6199, 0.875], ["O", 0.6, 0.7214, 0.7568], ["O", 0.8321, 0.6835, 0.961], ["O", 0.5635, 0.6723, 0.8539], ["Ho", 0.8155, 0.2812, 0.8672], ["Ho", 0.0378, 0.886, 0.9345], ["Ho", 0.0025, 0.3322, 0.6743], ["O", 0.3176, 0.1632, 0.7192], ["O", 0.9417, 0.1571, 0.8978], ["Ta", 0.8794, 0.9999, 0.8738], ["O", 0.0032, 0.9974, 0.6446], ["O", 0.154, 0.8493, 0.6997], ["O", 0.6653, 0.8414, 0.6414], ["O", 0.4787, 0.8241, 0.811], ["O", 0.2358, 0.9695, 0.908], ["O", 0.8364, 0.8561, 0.9015], ["Ho", 0.4523, 0.2987, 0.7948], ["O", 0.1512, 0.3995, 0.7499], ["O", 0.8475, 0.1792, 0.6416], ["Ho", 0.8435, 0.3405, 0.7369], ["O", 0.1631, 0.8255, 0.6429], ["O", 0.6315, 0.3222, 0.7245], ["Ho", 0.6837, 0.0228, 0.6719], ["O", 0.7114, 0.8756, 0.7003], ["Ho", 0.628, 0.7113, 0.9321], ["Ho", 0.1593, 0.0528, 0.6797], ["O", 0.0347, 0.0246, 0.8493], ["Ho", 0.5272, 0.3149, 0.6777], ["Ta", 0.2111, 0.2646, 0.7418], ["Ho", 0.3158, 0.8259, 0.9321], ["Ho", 0.807, 0.4912, 0.9322], ["Ho", 0.9807, 0.6501, 0.6728], ["O", 0.2616, 0.7597, 0.7602], ["Ho", 0.658, 0.5472, 0.7403], ["O", 0.3322, 0.6758, 0.9622], ["O", 0.3373, 0.6647, 0.6421], ["Ho", 0.0542, 0.7311, 0.7422], ["O", 0.8593, 0.184, 0.9645], ["O", 0.0848, 0.6723, 0.8339], ["O", 0.5011, 0.0036, 0.6994], ["O", 0.0007, 0.6802, 0.9078], ["O", 0.1709, 0.3465, 0.6419], ["O", 0.4118, 0.4164, 0.7537], ["Ho", 0.346, 0.4991, 0.6721], ["O", 0.4857, 0.9972, 0.9631], ["Ho", 0.4693, 0.0922, 0.7375], ["Ho", 0.7821, 0.9808, 0.7409], ["O", 0.3731, 0.3027, 0.8933], ["Ho", 0.8565, 0.528, 0.8115], ["Ho", 0.4751, 0.8262, 0.8631], ["Ho", 0.2939, 0.0985, 0.8688], ["O", 0.8339, 0.6665, 0.6418], ["O", 0.0226, 0.0758, 0.7462], ["O", 0.6355, 0.5225, 0.9128], ["O", 0.9879, 0.4888, 0.9613], ["O", 0.1886, 0.3405, 0.9628], ["O", 0.4967, 0.9869, 0.6419], ["Ho", 0.0303, 0.3378, 0.9348], ["O", 0.0681, 0.8447, 0.7852], ["O", 0.6411, 0.3386, 0.9627], ["O", 0.2603, 0.7095, 0.8861], ["O", 0.446, 0.0857, 0.787], ["Ho", 0.6253, 0.7336, 0.8054], ["O", 0.4537, 0.2796, 0.84], ["Ho", 0.6465, 0.0706, 0.8037], ["O", 0.8286, 0.4973, 0.8627], ["O", 0.5134, 0.5039, 0.6424], ["O", 0.6706, 0.3325, 0.6441]]}, "structure_after_r2scan": {"lattice_angstrom": [[9.228, 5.328, 0.0], [-9.228, 5.328, 0.0], [0.0, 0.0, 45.205]], "sites_fractional": [["Si", 0.0014, 0.4978, 0.6062], ["Si", 0.1659, 0.8324, 0.6066], ["Si", 0.9984, 0.9991, 0.6079], ["Si", 0.1678, 0.3334, 0.606], ["Si", 0.3346, 0.6655, 0.6061], ["Si", 0.3339, 0.1658, 0.6071], ["Si", 0.5032, 0.4993, 0.606], ["Si", 0.6659, 0.8335, 0.6061], ["Si", 0.4995, 0.9968, 0.6069], ["Si", 0.6692, 0.3325, 0.6077], ["Si", 0.8345, 0.6663, 0.6059], ["Si", 0.8348, 0.167, 0.606], ["C", 0.1674, 0.6664, 0.5929], ["C", 0.3334, 0.9992, 0.5933], ["C", 0.167, 0.1654, 0.5934], ["C", 0.3356, 0.4994, 0.5925], ["C", 0.4998, 0.8321, 0.5921], ["C", 0.5012, 0.3316, 0.5932], ["C", 0.668, 0.6671, 0.5926], ["C", 0.8337, 0.9996, 0.5928], ["C", 0.6665, 0.1652, 0.5931], ["C", 0.8345, 0.4991, 0.5929], ["C", 0.0005, 0.8337, 0.5929], ["C", 0.0012, 0.3326, 0.5921], ["Si", 0.1667, 0.6667, 0.5508], ["Si", 0.3333, 0.9999, 0.551], ["Si", 0.1666, 0.1662, 0.5511], ["Si", 0.3338, 0.4999, 0.5506], ["Si", 0.4999, 0.8332, 0.5506], ["Si", 0.5, 0.3327, 0.5509], ["Si", 0.6668, 0.6668, 0.5506], ["Si", 0.8335, 0.9999, 0.5509], ["Si", 0.6664, 0.1663, 0.551], ["Si", 0.8334, 0.4996, 0.5509], ["Si", 0.0002, 0.8336, 0.5509], ["Si", 0.0, 0.3331, 0.5505], ["C", 0.1667, 0.5, 0.5367], ["C", 0.3333, 0.8333, 0.5367], ["C", 0.1667, 1.0, 0.5367], ["C", 0.3333, 0.3333, 0.5367], ["C", 0.5, 0.6667, 0.5367], ["C", 0.5, 0.1667, 0.5367], ["C", 0.6667, 0.5, 0.5367], ["C", 0.8333, 0.8333, 0.5367], ["C", 0.6667, 1.0, 0.5367], ["C", 0.8333, 0.3333, 0.5367], ["C", 0.0, 0.6667, 0.5367], ["C", 0.0, 0.1667, 0.5367], ["Si", 0.1667, 0.5, 0.4948], ["Si", 0.3333, 0.8333, 0.4948], ["Si", 0.1667, 1.0, 0.4948], ["Si", 0.3333, 0.3333, 0.4948], ["Si", 0.5, 0.6667, 0.4948], ["Si", 0.5, 0.1667, 0.4948], ["Si", 0.6667, 0.5, 0.4948], ["Si", 0.8333, 0.8333, 0.4948], ["Si", 0.6667, 1.0, 0.4948], ["Si", 0.8333, 0.3333, 0.4948], ["Si", 0.0, 0.6667, 0.4948], ["Si", 0.0, 0.1667, 0.4948], ["C", 0.1667, 0.6667, 0.4809], ["C", 0.3333, 0.0, 0.4809], ["C", 0.1667, 0.1667, 0.4809], ["C", 0.3333, 0.5, 0.4809], ["C", 0.5, 0.8333, 0.4809], ["C", 0.5, 0.3333, 0.4809], ["C", 0.6667, 0.6667, 0.4809], ["C", 0.8333, 0.0, 0.4809], ["C", 0.6667, 0.1667, 0.4809], ["C", 0.8333, 0.5, 0.4809], ["C", 0.0, 0.8333, 0.4809], ["C", 0.0, 0.3333, 0.4809], ["Si", 0.1667, 0.6667, 0.4391], ["Si", 0.3333, 0.0, 0.4391], ["Si", 0.1667, 0.1667, 0.4391], ["Si", 0.3333, 0.5, 0.4391], ["Si", 0.5, 0.8333, 0.4391], ["Si", 0.5, 0.3333, 0.4391], ["Si", 0.6667, 0.6667, 0.4391], ["Si", 0.8333, 0.0, 0.4391], ["Si", 0.6667, 0.1667, 0.4391], ["Si", 0.8333, 0.5, 0.4391], ["Si", 0.0, 0.8333, 0.4391], ["Si", 0.0, 0.3333, 0.4391], ["C", 1.0, 0.5, 0.4253], ["C", 0.1667, 0.8333, 0.4253], ["C", 0.0, 0.0, 0.4253], ["C", 0.1667, 0.3333, 0.4253], ["C", 0.3333, 0.6667, 0.4253], ["C", 0.3333, 0.1667, 0.4253], ["C", 0.5, 0.5, 0.4253], ["C", 0.6667, 0.8333, 0.4253], ["C", 0.5, 1.0, 0.4253], ["C", 0.6667, 0.3333, 0.4253], ["C", 0.8333, 0.6667, 0.4253], ["C", 0.8333, 0.1667, 0.4253], ["Si", 1.0, 0.5, 0.3834], ["Si", 0.1667, 0.8333, 0.3834], ["Si", 0.0, 0.0, 0.3834], ["Si", 0.1667, 0.3333, 0.3834], ["Si", 0.3333, 0.6667, 0.3834], ["Si", 0.3333, 0.1667, 0.3834], ["Si", 0.5, 0.5, 0.3834], ["Si", 0.6667, 0.8333, 0.3834], ["Si", 0.5, 1.0, 0.3834], ["Si", 0.6667, 0.3333, 0.3834], ["Si", 0.8333, 0.6667, 0.3834], ["Si", 0.8333, 0.1667, 0.3834], ["C", 0.1667, 0.6667, 0.3695], ["C", 0.3333, 0.0, 0.3695], ["C", 0.1667, 0.1667, 0.3695], ["C", 0.3333, 0.5, 0.3695], ["C", 0.5, 0.8333, 0.3695], ["C", 0.5, 0.3333, 0.3695], ["C", 0.6667, 0.6667, 0.3695], ["C", 0.8333, 0.0, 0.3695], ["C", 0.6667, 0.1667, 0.3695], ["C", 0.8333, 0.5, 0.3695], ["C", 0.0, 0.8333, 0.3695], ["C", 0.0, 0.3333, 0.3695], ["H", 0.1667, 0.6667, 0.3458], ["H", 0.3333, 0.0, 0.3458], ["H", 0.1667, 0.1667, 0.3458], ["H", 0.3333, 0.5, 0.3458], ["H", 0.5, 0.8333, 0.3458], ["H", 0.5, 0.3333, 0.3458], ["H", 0.6667, 0.6667, 0.3458], ["H", 0.8333, 0.0, 0.3458], ["H", 0.6667, 0.1667, 0.3458], ["H", 0.8333, 0.5, 0.3458], ["H", 0.0, 0.8333, 0.3458], ["H", 0.0, 0.3333, 0.3458], ["Si", 0.997, 0.4986, 0.9982], ["Si", 0.1634, 0.8312, 0.0005], ["Si", 0.9987, 0.0048, 0.9994], ["Si", 0.1717, 0.3347, 0.9997], ["Si", 0.3315, 0.6669, 0.9984], ["Si", 0.326, 0.1614, 0.0005], ["Si", 0.4987, 0.5059, 0.0001], ["Si", 0.6674, 0.842, 0.0003], ["Si", 0.4936, 0.9983, 0.9998], ["Si", 0.6594, 0.3346, 0.9992], ["Si", 0.8321, 0.6709, 0.998], ["Si", 0.8362, 0.1706, 0.0007], ["C", 0.1634, 0.6642, 0.013], ["C", 0.3301, 0.9977, 0.0144], ["C", 0.1645, 0.1674, 0.0145], ["C", 0.3332, 0.5031, 0.0138], ["C", 0.4973, 0.8341, 0.0136], ["C", 0.4952, 0.3347, 0.0135], ["C", 0.6674, 0.6719, 0.0128], ["C", 0.8334, 0.0041, 0.0144], ["C", 0.6643, 0.1679, 0.0123], ["C", 0.8309, 0.5015, 0.012], ["C", 0.9978, 0.835, 0.0131], ["C", 0.0025, 0.3365, 0.0133], ["Si", 0.1659, 0.6655, 0.0551], ["Si", 0.3327, 0.9992, 0.0558], ["Si", 0.1661, 0.1668, 0.0557], ["Si", 0.3331, 0.5005, 0.0555], ["Si", 0.4991, 0.8331, 0.0554], ["Si", 0.4987, 0.3336, 0.0554], ["Si", 0.6671, 0.6677, 0.0552], ["Si", 0.8336, 0.0007, 0.0558], ["Si", 0.666, 0.1665, 0.0551], ["Si", 0.8331, 0.5006, 0.0548], ["Si", 0.9993, 0.8334, 0.0552], ["Si", 0.001, 0.3342, 0.0554], ["C", 0.1667, 0.5, 0.0695], ["C", 0.3333, 0.8333, 0.0695], ["C", 0.1667, 1.0, 0.0695], ["C", 0.3333, 0.3333, 0.0695], ["C", 0.5, 0.6667, 0.0695], ["C", 0.5, 0.1667, 0.0695], ["C", 0.6667, 0.5, 0.0695], ["C", 0.8333, 0.8333, 0.0695], ["C", 0.6667, 1.0, 0.0695], ["C", 0.8333, 0.3333, 0.0695], ["C", 0.0, 0.6667, 0.0695], ["C", 0.0, 0.1667, 0.0695], ["Si", 0.1667, 0.5, 0.1114], ["Si", 0.3333, 0.8333, 0.1114], ["Si", 0.1667, 1.0, 0.1114], ["Si", 0.3333, 0.3333, 0.1114], ["Si", 0.5, 0.6667, 0.1114], ["Si", 0.5, 0.1667, 0.1114], ["Si", 0.6667, 0.5, 0.1114], ["Si", 0.8333, 0.8333, 0.1114], ["Si", 0.6667, 1.0, 0.1114], ["Si", 0.8333, 0.3333, 0.1114], ["Si", 0.0, 0.6667, 0.1114], ["Si", 0.0, 0.1667, 0.1114], ["C", 0.1667, 0.6667, 0.1253], ["C", 0.3333, 0.0, 0.1253], ["C", 0.1667, 0.1667, 0.1253], ["C", 0.3333, 0.5, 0.1253], ["C", 0.5, 0.8333, 0.1253], ["C", 0.5, 0.3333, 0.1253], ["C", 0.6667, 0.6667, 0.1253], ["C", 0.8333, 0.0, 0.1253], ["C", 0.6667, 0.1667, 0.1253], ["C", 0.8333, 0.5, 0.1253], ["C", 0.0, 0.8333, 0.1253], ["C", 0.0, 0.3333, 0.1253], ["Si", 0.1667, 0.6667, 0.1671], ["Si", 0.3333, 0.0, 0.1671], ["Si", 0.1667, 0.1667, 0.1671], ["Si", 0.3333, 0.5, 0.1671], ["Si", 0.5, 0.8333, 0.1671], ["Si", 0.5, 0.3333, 0.1671], ["Si", 0.6667, 0.6667, 0.1671], ["Si", 0.8333, 0.0, 0.1671], ["Si", 0.6667, 0.1667, 0.1671], ["Si", 0.8333, 0.5, 0.1671], ["Si", 0.0, 0.8333, 0.1671], ["Si", 0.0, 0.3333, 0.1671], ["C", 1.0, 0.5, 0.1809], ["C", 0.1667, 0.8333, 0.1809], ["C", 0.0, 0.0, 0.1809], ["C", 0.1667, 0.3333, 0.1809], ["C", 0.3333, 0.6667, 0.1809], ["C", 0.3333, 0.1667, 0.1809], ["C", 0.5, 0.5, 0.1809], ["C", 0.6667, 0.8333, 0.1809], ["C", 0.5, 1.0, 0.1809], ["C", 0.6667, 0.3333, 0.1809], ["C", 0.8333, 0.6667, 0.1809], ["C", 0.8333, 0.1667, 0.1809], ["Si", 1.0, 0.5, 0.2228], ["Si", 0.1667, 0.8333, 0.2228], ["Si", 0.0, 0.0, 0.2228], ["Si", 0.1667, 0.3333, 0.2228], ["Si", 0.3333, 0.6667, 0.2228], ["Si", 0.3333, 0.1667, 0.2228], ["Si", 0.5, 0.5, 0.2228], ["Si", 0.6667, 0.8333, 0.2228], ["Si", 0.5, 1.0, 0.2228], ["Si", 0.6667, 0.3333, 0.2228], ["Si", 0.8333, 0.6667, 0.2228], ["Si", 0.8333, 0.1667, 0.2228], ["C", 0.1667, 0.6667, 0.2367], ["C", 0.3333, 0.0, 0.2367], ["C", 0.1667, 0.1667, 0.2367], ["C", 0.3333, 0.5, 0.2367], ["C", 0.5, 0.8333, 0.2367], ["C", 0.5, 0.3333, 0.2367], ["C", 0.6667, 0.6667, 0.2367], ["C", 0.8333, 0.0, 0.2367], ["C", 0.6667, 0.1667, 0.2367], ["C", 0.8333, 0.5, 0.2367], ["C", 0.0, 0.8333, 0.2367], ["C", 0.0, 0.3333, 0.2367], ["H", 0.1667, 0.6667, 0.2604], ["H", 0.3333, 0.0, 0.2604], ["H", 0.1667, 0.1667, 0.2604], ["H", 0.3333, 0.5, 0.2604], ["H", 0.5, 0.8333, 0.2604], ["H", 0.5, 0.3333, 0.2604], ["H", 0.6667, 0.6667, 0.2604], ["H", 0.8333, 0.0, 0.2604], ["H", 0.6667, 0.1667, 0.2604], ["H", 0.8333, 0.5, 0.2604], ["H", 0.0, 0.8333, 0.2604], ["H", 0.0, 0.3333, 0.2604], ["Ho", 0.2666, 0.8381, 0.8044], ["O", 0.1587, 0.8213, 0.9641], ["Ho", 0.6668, 0.0504, 0.9361], ["O", 0.3154, 0.1465, 0.9651], ["O", 0.004, 0.4931, 0.6427], ["O", 0.7142, 0.0013, 0.8535], ["Ho", 0.3305, 0.8177, 0.675], ["O", 0.6991, 0.118, 0.757], ["O", 0.1897, 0.3003, 0.7013], ["O", 0.5373, 0.8522, 0.9093], ["O", 0.7885, 0.9399, 0.7915], ["O", 0.836, 0.6604, 0.7086], ["O", 0.673, 0.8631, 0.9641], ["O", 0.7716, 0.2761, 0.8185], ["O", 0.3564, 0.9371, 0.848], ["Ho", 0.6993, 0.6992, 0.6741], ["O", 0.0031, 0.4215, 0.8895], ["O", 0.849, 0.5135, 0.7625], ["O", 0.8487, 0.1695, 0.7054], ["O", 0.3342, 0.1639, 0.6444], ["Ho", 0.3571, 0.634, 0.7466], ["O", 0.5014, 0.5182, 0.9634], ["O", 0.9909, 0.4861, 0.7045], ["O", 0.9955, 0.0081, 0.9637], ["O", 0.5284, 0.5036, 0.6982], ["Ho", 0.567, 0.4611, 0.8665], ["O", 0.2322, 0.1876, 0.7909], ["Ho", 0.4413, 0.3211, 0.938], ["O", 0.6433, 0.5124, 0.8097], ["O", 0.3381, 0.6506, 0.7013], ["Ho", 0.0258, 0.0076, 0.7958], ["O", 0.7022, 0.2446, 0.9107], ["Ta", 0.052, 0.6067, 0.8753], ["O", 0.5696, 0.6629, 0.7599], ["O", 0.8324, 0.6758, 0.9606], ["O", 0.5463, 0.6539, 0.8537], ["Ho", 0.7904, 0.2654, 0.8686], ["Ho", 0.0343, 0.8779, 0.935], ["Ho", 0.0022, 0.3231, 0.6735], ["O", 0.313, 0.1413, 0.7107], ["O", 0.9111, 0.1459, 0.8983], ["Ta", 0.8643, 0.9887, 0.8745], ["O", 0.9995, 0.9979, 0.6442], ["O", 0.1438, 0.8212, 0.7], ["O", 0.6634, 0.8359, 0.6425], ["O", 0.471, 0.8093, 0.8097], ["O", 0.2367, 0.9644, 0.909], ["O", 0.8275, 0.8498, 0.9028], ["Ho", 0.4534, 0.2674, 0.7997], ["O", 0.2246, 0.4085, 0.7553], ["O", 0.8397, 0.172, 0.6425], ["Ho", 0.8304, 0.3323, 0.7341], ["O", 0.1625, 0.8319, 0.6438], ["O", 0.6364, 0.311, 0.7164], ["Ho", 0.6795, 0.0118, 0.6726], ["O", 0.7123, 0.8667, 0.7023], ["Ho", 0.6201, 0.7006, 0.9322], ["Ho", 0.1609, 0.0152, 0.6737], ["O", 0.023, 0.0179, 0.8509], ["Ho", 0.5159, 0.3118, 0.6747], ["Ta", 0.2328, 0.2513, 0.7403], ["Ho", 0.3128, 0.8174, 0.9325], ["Ho", 0.8051, 0.4838, 0.9316], ["Ho", 0.974, 0.6348, 0.673], ["O", 0.2288, 0.7233, 0.7618], ["Ho", 0.6468, 0.5232, 0.7392], ["O", 0.3319, 0.6719, 0.9623], ["O", 0.3354, 0.6621, 0.6425], ["Ho", 0.0381, 0.7144, 0.7427], ["O", 0.8488, 0.1793, 0.9639], ["O", 0.074, 0.648, 0.8333], ["O", 0.4969, 0.9806, 0.7029], ["O", 0.9918, 0.679, 0.9062], ["O", 0.1702, 0.3419, 0.6423], ["O", 0.4378, 0.3276, 0.7526], ["Ho", 0.3426, 0.4959, 0.672], ["O", 0.4838, 0.9909, 0.9627], ["Ho", 0.4711, 0.1044, 0.7356], ["Ho", 0.8032, 0.9981, 0.7392], ["O", 0.3689, 0.2972, 0.8927], ["Ho", 0.8446, 0.5045, 0.8125], ["Ho", 0.4601, 0.8058, 0.8628], ["Ho", 0.2914, 0.0875, 0.87], ["O", 0.8356, 0.6675, 0.6425], ["O", 0.0385, 0.0803, 0.7475], ["O", 0.6367, 0.5171, 0.9119], ["O", 0.9841, 0.4817, 0.9609], ["O", 0.1835, 0.3375, 0.9633], ["O", 0.4952, 0.9845, 0.6432], ["Ho", 0.0251, 0.3271, 0.9362], ["O", 0.0615, 0.8359, 0.7846], ["O", 0.6443, 0.3394, 0.9629], ["O", 0.2482, 0.6872, 0.8872], ["O", 0.4434, 0.0624, 0.7856], ["Ho", 0.6164, 0.7155, 0.8059], ["O", 0.4847, 0.2506, 0.8455], ["Ho", 0.6437, 0.0532, 0.8021], ["O", 0.8201, 0.4849, 0.8626], ["O", 0.5113, 0.4996, 0.6428], ["O", 0.6704, 0.3342, 0.6438]]}, "definitions": "The barrier for holes is the channel's valence edge less the insulator's, and that for electrons is the insulator's conduction edge less the channel's. By our own rule, the glass's valence edge passes over one filled level for every 20 anions, which in oxides usually puts it 0.2 to 0.7 eV under the highest, and with nitrogen can put it further. Its conduction edge passes over up to as many empty levels that are spread over fewer than ten atoms.", "notes_on_the_results": {"caveats": ["Half or more of this design's stacks partly crystallised, so its mean barriers aren't those of a wholly amorphous insulator."]}, "run_times": ["r²SCAN and HSE06 on the channel's crystal in our DFT code (8 atoms): 8 s on 16 vCPUs (Intel Xeon).", "melt, quench and vibrations of the glass with PET-MAD, 6 runs (99 atoms): 1,406 to 3,308 s each on 4 vCPUs (AMD EPYC).", "r²SCAN relaxation of the glass in our DFT code, 6 runs (99 atoms): 141 to 922 s each on 16 vCPUs (Intel Xeon).", "levels of the glass in our DFT code, once with HSE06 and twice with dielectric-dependent PBE0, 6 runs (99 atoms): 280 to 731 s each on 16 vCPUs (Intel Xeon).", "melt and quench of the insulator on the channel with PET-MAD, 10 runs (268 atoms): 1,017 to 1,616 s each on 16 vCPUs (AMD EPYC).", "r²SCAN relaxation of the stack in our DFT code, 10 runs (364 atoms): 247 to 545 s each on 16 vCPUs (Intel Xeon)."]}